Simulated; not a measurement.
{"formula": "NbBr5", "space_group": "P-1", "property": "relaxed structure and ground state", "method": {"name": "LAK", "program": "VASP 6.6.1", "in_general": "The crystal is relaxed with density functional theory in VASP, a plane-wave PAW code, using LAK, a meta-GGA functional, with spin. DFT starts from a learned potential's guess (PET-MAD or PET-OMat) where that lies near the starting structure, and from the starting structure too where the guess goes far. A few collinear magnetic orders are tried wherever a moment survives, and the relaxation keeps the starting symmetry unless such an order lowers it. All this is at 0 K, for perfectly ordered crystals, without zero-point energy, spin–orbit coupling, a Hubbard U or long-range dispersion forces. VASP gives the energies, forces and stresses, and our own optimiser moves the atoms and the cell, with the stress corrected for the finite cutoff."}, "values": {"volume_Å3_per_atom": 32.26, "density_g_per_cm3": 4.22, "formation_energy_eV_per_atom": -1.012, "band_gap_eV": 1.81, "least_direct_gap_eV": 1.88, "magnetic_order": "none"}, "structure": {"cell": {"a": 6.6, "b": 7.178, "c": 9.789, "alpha": 108.64, "beta": 90.94, "gamma": 116.29}, "sites": [["Nb", "2i", 0.1066, 0.2235, 0.2246], ["Br", "2i", 0.0781, 0.8161, 0.5649], ["Br", "2i", 0.1226, 0.6179, 0.8517], ["Br", "2i", 0.2463, 0.1869, 0.9555], ["Br", "2i", 0.3072, 0.0075, 0.2498], ["Br", "2i", 0.452, 0.5839, 0.3329]], "relaxed_in": "LAK", "starting_structure": "a measured one from the Crystallography Open Database", "before_relaxation": {"space_group": "P-1", "cell": {"a": 6.461, "b": 7.031, "c": 9.584, "alpha": 108.84, "beta": 90.89, "gamma": 116.16}, "sites": [["Nb", "2i", 0.1066, 0.2225, 0.2237], ["Br", "2i", 0.0778, 0.815, 0.5637], ["Br", "2i", 0.1233, 0.6183, 0.8526], ["Br", "2i", 0.2479, 0.1873, 0.9552], ["Br", "2i", 0.3074, 0.0057, 0.2482], ["Br", "2i", 0.4542, 0.5844, 0.3336]]}}, "measured": ["Measured at 215 K: a = 6.461 Å, b = 7.031 Å, c = 9.584 Å, α = 108.84°, β = 90.89° and γ = 116.16° (Tragl and Meyer, Zeitschrift für Kristallographie - New Crystal Structures 222, 161, 2007; COD 8102968). The relaxed volume is 6.5% larger. In the measured cell, the relaxed fractional coordinates put every atom within 0.02 Å of its measured place."], "notes_on_the_results": {"notes": ["Relaxed NbBr₅: space group P-1, 12 atoms in the primitive cell, 32.26 Å³ per atom, 4.22 g/cm³", "Neighbours: Nb has 6 Br at 2.44 to 2.78 Å [NbBr₆ octahedron, uneven bonds, angles 79 to 103°]. Br1 has 1 Nb at 2.44 Å. Br2 has 1 Nb at 2.49 Å. Br3 has 2 Nb at 2.77 and 2.78 Å (101° apart). Br4 has 1 Nb at 2.50 Å. Br5 has 1 Nb at 2.44 Å.", "The strongest bonds, judged by their lengths, form separate Nb₂Br₁₀ groups, and the shortest contact between those is Br–Br at 3.76 Å.", "Formation energy: −1.012 eV per atom, from bcc Nb (space group Im-3m) and solid Br₂ (space group Cmce).", "Magnetism: no moments survive from a start with parallel spins.", "Band gap (LAK): 1.81 eV, indirect, from a point near k = (0.15, −0.16, 0.01) to a point near k = (0.28, 0.21, −0.35). The least direct gap is 1.88 eV, at a point near k = (0.18, −0.17, 0.07). Here k is in the reciprocal axes of the conventional cell."]}, "run_times": {"this_calculation": ["VASP, LAK single point (12 atoms, 18 k-points, spin-polarised, light settings): 5.0 min on 4 vCPUs (AMD EPYC).", "The learned potential PET-OMat, finite-difference Hessian to precondition DFT's relaxation, 2 runs (12 atoms): 10 to 11 s each on 4 vCPUs (Intel Xeon).", "VASP, LAK relaxation, 2 runs (12 atoms): 4.4 min (18 k-points, 5 steps) and 6.7 min (60 k-points, 3 steps) on 16 vCPUs.", "VASP, LAK single point with band energies (12 atoms, 32 k-points, bands at 223 k-points): 17 min on 16 vCPUs (AMD EPYC).", "Together these used 7.7 vCPU-hours."]}}